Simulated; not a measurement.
{"formula": "KMgP3O9", "space_group": "P-6c2", "property": "point defect", "of": {"defect": "interstitial Mg"}, "method": {"name": "r²SCAN supercell at one k-point, searched from several starting structures in PBEsol, corrected for its size, and set against HSE06's band edges", "program": "VASP 6.6.1, with our DFT code for the band edges and the permittivity, and pydefect 0.10.1 for the correction"}, "notes": ["Charges from +2 to 0 were calculated, in a supercell of 84 atoms whose images lie 9.8 Å apart. There, at one mean-value k-point, away from Γ, VASP relaxed seven defect structures with PBEsol, and then, with r²SCAN, the best at each charge that the defect held. A relaxation stops, often at its first step in the second functional, once it is predicted to gain under 4 meV more in the first or 8 meV in the second, and that gain is counted. One that runs out of steps may have up to 50 meV left. The size correction (after Kumagai and Oba) uses a static permittivity of 4.9 to 5.3 by axis.", "The remaining notes are on the crystal's structure and ground state.", "A real form can lie above another if it is made at high pressure or temperature. DFT can also misrank two forms, as r²SCAN puts rutile above anatase, and hcp Co above bcc.", "The gap in r²SCAN is typically 20 to 30% too narrow, by our tests."], "caution": "Some of these results are doubtful; see the notes after them.", "values": {"host_band_gap_eV": 7.01, "stable_charges": [2, 1], "further_charges_may_be_stable": true, "transition_levels": [{"charges": "+2/+1", "above_valence_band_eV": null, "below_conduction_band_eV": null}], "formation_energy_with_fermi_level_at_valence_band_top_eV": {"+2": -4.13, "+1": null}, "formation_energy_with_fermi_level_in_mid_gap_eV": 2.89, "growth_for_these_energies": {"favours_the_defect": "most", "chemical_potentials_from_elements_at_0_K_eV": {"Mg": -3.84}, "in_equilibrium_with": ["elemental P", "solid KPO₃ from the Materials Project", "solid KMg₆(P₃O₁₀)(P₂O₇)₂ from the Materials Project"]}, "opposite_growth": {"chemical_potentials_from_elements_at_0_K_eV": {"Mg": -7.4}, "in_equilibrium_with": ["O₂ gas at 1000 K and 1 bar", "solid K₂P₄O₁₁ from our own calculations", "solid MgP₄O₁₁ from the Materials Project"], "adds_to_formation_energy_eV": 3.55}, "unpaired_electrons": {"+2": 0, "+1": 1}}, "structure": {"cell": {"a": 6.623, "c": 9.822}, "sites": [["K", "2a", 0, 0, 0], ["Mg", "2c", "1/3", "2/3", 0], ["P", "6k", 0.4416, 0.049, 0.25], ["O", "6k", 0.4275, 0.2839, 0.25], ["O", "12l", 0.0741, 0.4115, 0.12]], "relaxed_in": "r²SCAN", "starting_structure": "a measured one from the Crystallography Open Database"}, "ground_state": {"method": "r²SCAN", "program": "our DFT code", "energy_above_hull_meV_per_atom": 6, "magnetic_order": "none"}, "notes_on_the_results": {"notes": ["Aligned by the mean electrostatic potential, HSE06's valence-band top lies 0.86 eV below r²SCAN's, and its conduction-band bottom 0.36 eV above r²SCAN's, whose gap is 5.80 eV with the supercell's settings. Unless it is said below, a deep level stays put while those edges move, so its depth changes by that edge's shift.", "It isn't known whether the defect can turn negative.", "At a charge of +2, it has 6 O at 2.16 Å. At a charge of +1 the defect has the localised electron. 33% of its orbital is on one P, with 54% in all on three O nearby. The P's 4 bonds to O, of 1.46 to 1.61 Å, lengthen by between 0.03 and 0.53 Å. The P moves 0.22 Å relative to those neighbours.", "From its element at 0 K, whatever else that would form, it costs 3.84 eV less.", "The following capture's numbers are only for information, and aren't settled, since the energy of one of its two charges isn't. At a charge of +1 the defect can capture a hole from the valence-band top, which frees 3.99 eV. The atoms then move, by 4.0 amu^½ Å in mass-weighted distance, and give 3.51 eV to phonons, so the emission peaks at 0.47 eV. Of that relaxation, 0.40 eV is the correction for the cell's size, mostly for the ions' polarisation beyond it. The motion and its forces are only those within the cell. By the forces that set off that motion, the phonons' mean energy is 53 meV, and so the Huang–Rhys factor is 67. That makes the band 1.01 eV wide at half its height in the cold, and 1.15 eV at 300 K. The two states' parabolas cross 0.02 eV up, which is the classical barrier to capture without light. Any error in HSE06's gap passes into these energies.", "These further numbers aren't settled. By r²SCAN's own states, at +2, +1 and 0, without the trapped one, the metastable (+1/0) lies 1.27 eV below the conduction-band bottom, and (+2/0) lies 1.05 eV below the conduction-band bottom. A carrier in a wide orbital is counted from its band edge there, and moves with it from r²SCAN to HSE06. The energy of so spread an electron depends on the cell. At its one k-point, the perfect crystal's lowest empty level lies 0.44 eV above the conduction-band bottom.", "At a charge of +1 the electron is loosely trapped. In our tests such ones came out up to 1.1 eV deeper than in HSE06, so that charge's energy and levels aren't settled. Whether a charge more negative than +1 is stable isn't known, since that turns on an energy that this method can't give.", "These numbers aren't settled, and are only for information. With the Fermi level at the valence-band top, the formation energy came out at −0.14 eV at a charge of +1 and 6.62 eV or less at 0. A bound isn't a run's energy, but that of the next charge with a weakly bound carrier added. A localised carrier's energy is from an orbital of the distorted cell without it, and moves with its band edge from r²SCAN to HSE06. Counted from the valence-band top, the runs put the level (+2/+1) at 3.99 eV.", "O₂ is taken as no richer than at 1000 K and 1 bar, and all else is at 0 K. With the Fermi level less than 2.06 eV above the valence-band top its energy is below zero, so it would form until it had pushed the Fermi level back.", "The size correction reaches 1.7 eV, so the energy at a charge of +2 is less sure. Only its likeliest places were calculated, so a lower one may have been missed. Only the nearest neighbours are listed, so longer bonds may be left out. HSE06 often makes so wide a gap too narrow, by a few tenths of an eV or, in the widest, by over 2 eV, so levels may lie further from one edge or both than is given, and one just inside the true gap may be missed. The edges' error also passes into the formation energies of charged states, and of those with a shallow or localised carrier.", "The remaining notes are on the crystal's structure and ground state.", "The crystal lies 6 meV per atom above another structure of this formula, one from our own calculations in space group R3."], "on_the_method": {"known_error": "This sort of defect wasn't checked systematically, but donors' levels deeper than 0.1 eV were 0.4 eV from measured ones on average, and anion vacancies' 0.6 eV; formation energies were 0.5 eV off for Schottky and Frenkel pairs, nearly all in halides, and a like calculation of neutral oxygen vacancies was 0.8 eV off."}}, "run_times": {"this_property": ["Our DFT code, r²SCAN single point (28 atoms, 48 k-points): 18 s on 4 vCPUs (AMD EPYC).", "Our DFT code, HSE06 single point with band energies (28 atoms, 18 k-points, bands at 1 k-point): 48 s on 16 vCPUs (AMD EPYC).", "Our DFT code, r²SCAN single point with band energies (28 atoms, 75 k-points, bands at 4 k-points): 18 s on 4 vCPUs (AMD EPYC).", "Our DFT code, r²SCAN DFPT Γ-point phonons, permittivity and Born charges with their ground state (28 atoms, 48 k-points, further k-points of its own for the field's response): 70 s on 16 vCPUs (AMD EPYC).", "pydefect, finite-size charge corrections, 13 runs: 2 to 5 s each on 4 vCPUs, summing to 33 s.", "Its runs, timed or not, include those on the perfect crystal, and any on an element, but not those behind its hull of competing phases."]}}